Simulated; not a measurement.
{"formula": "La10Si8O3", "space_group": "P6/mmm", "property": "optical response and colour of a metal", "method": {"name": "r²SCAN", "program": "dft", "known_error": "In our tests on 21 metals, its reflectance near 633 nm missed the measured one by 4 percentage points in the median, but by 19 to 28 in copper, TiN and AuAl₂, and in an earlier test by 38 in VN."}, "notes": ["The spectrum is that of independent particles, without local fields or spin–orbit coupling. The free electrons' damping isn't calculated, but taken as 0.1 eV. The transitions between bands are smeared by 0.1 eV, and their lifetimes, which would smooth peaks and dips, are left out.", "A reflectance is a flat surface's at normal incidence, and the colour is that of its mirror reflection in daylight. They and ε are means over polarisations. The film is free-standing and has that mean ε, and the sunlight is AM1.5G. The sphere is far smaller than the wavelength, and a value for a range is a mean over photon energy.", "r²SCAN misplaces the f levels of La, so the transitions from or to them are unreliable.", "The lowest plasmon is taken as the first energy at which ε₁ rises through zero with an ε₂ under 2, or under 5 if that zero is sharp. The strongest peak of energy loss can lie far higher. Over 8 eV ε₁ often grazes zero, so the plasmon can be many eV wide, and another zero could have counted. Its energy hasn't been tested against measurement."], "structure": {"cell": {"a": 10.981, "c": 4.679}, "sites": [["La", "1a", 0, 0, 0], ["La", "3g", 0.5, 0, 0.5], ["La", "6l", 0.2097, 0.4194, 0], ["Si", "2d", "1/3", "2/3", 0.5], ["Si", "6k", 0.2173, 0, 0.5], ["O", "3f", 0.5, 0, 0]], "relaxed_in": "r²SCAN", "starting_structure": "a measured one from the Crystallography Open Database"}, "values": {"unscreened_plasma_energy_of_free_electrons_eV": 1.96, "least_unscreened_plasma_energy_over_polarisations_eV": 1.74, "polarisation_of_plasmon_and_onset": "along c", "lowest_plasmon_eV": 13.4, "interband_onset_eV": null, "reflectance_percent": {"450 nm": 43, "550 nm": 44, "633 nm": 48, "650 nm": 48}, "permittivity_at_633_nm": {"ε1": 4.5, "ε2": 17}, "interband_ε2": {"0.5 eV": 32, "0.75 eV": 11, "1 eV": 12, "1.25 eV": 13, "1.5 eV": 15, "2 eV": 17, "3 eV": 12, "5 eV": 9.6}, "colour_CIELAB": {"L*": 72, "a*": 4, "b*": 2, "C*": 4}, "sunlight_absorbed_by_an_opaque_piece_percent": 54, "daylight_through_a_10_nm_film_percent": 32, "width_of_hyperbolic_range_eV": 0.0, "absorption_of_a_small_sphere_in_water_um2_per_um3": {"400 to 700 nm": 15, "700 to 1350 nm": 5.0}, "mean_interband_ε2_from_800_to_2500_nm": 14}, "ground_state": {"method": "r²SCAN", "program": "dft", "energy_above_hull_meV_per_atom": 8, "magnetic_order": "none"}, "notes_on_the_results": {"notes": ["The free electrons' plasma energy is 1.96 eV (1.7 across c and 2.3 along c). The plasmon is given for light polarised along c, where the crystal conducts best. That polarisation's ε₁ first rises through zero at 0.84 eV, but with an ε₂ of 6.9 that is too damped to count as a plasmon. The lowest zero that is sharp, or has little loss, is the plasmon at 13.40 eV.", "Up to 8 eV, the mean ε₂ of the transitions between bands has a local peak of 20 at 1.7 eV. For light polarised along c, the ε₂ of the transitions between bands is already over 1 at 0.3 eV, the lowest energy that is looked at, so no onset is given. A clear window, in which it stays under 1 just above the plasmon, is looked for only where the plasmon lies under 5 eV.", "At 633 nm, depending on the polarisation, it reflects 50% across c and 42% along c, a contrast of 8 points.", "Between 0.5 and 5 eV, a small sphere of it in water absorbs with its most prominent peak at 0.79 eV, where its cross-section for each volume is 7.8 μm² per μm³ and ε is −3.2 + 7.0i for the polarisation that absorbs most. By 5 eV that cross-section has risen further, to 50. The sphere's plasmon needs ε₁ near −3.5 and a small ε₂.", "From 4.39 eV to 5.04 eV, ε₁ is negative for one polarisation and positive for another, and that is the widest of several such stretches. But to count as hyperbolic it has to be larger in size than ε₂ in both, and no such range is 0.05 eV wide. Within that stretch it comes nearest at 4.94 eV, where ε is 1.3 + 9.4i across c and −1.3 + 9.6i along c."]}, "run_times": {"this_property": ["r²SCAN single point with independent-particle optics (21 atoms, 144 k-points, 256 empty bands): 1.8 h on 16 vCPUs (AMD EPYC)."]}}